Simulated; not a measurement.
{"formula": "Ag2ZnSiS4", "space_group": "Pc", "property": "surface energy and band edges", "of": {"face": "(0 3 2)", "terminations": ["Ag0.5Zn0.5S (out of Ag2ZnSiS4), with AgZnSiS3 (out of Ag2ZnSiS4) at 1.78 Å and Ag2ZnSiS4 at 3.66 Å beneath it as cut", "AgS (out of Ag2ZnSiS4), with Ag1.5Zn0.5SiS3 (out of Ag2ZnSiS4) at 1.87 Å and Ag2ZnSiS4 at 3.73 Å beneath it as cut"]}, "method": {"name": "r²SCAN on a slab", "program": "dft"}, "notes": ["The cut isn't flat, but goes round some atoms.", "The cut breaks 5.7 Ag–S (2.54 to 2.62 Å) and 3.4 Zn–S (2.32 to 2.35 Å) bonds per nm², for the two new faces together.", "The slab's two sides differ, so its energy and stress are their means, and any pair of numbers is in the order of the terminations.", "The slab is bare and stoichiometric. A learned potential (PET-OMat) chose its cut.", "The remaining notes are on the crystal's structure and ground state.", "r²SCAN puts Cu's and Ag's filled d levels too high, so such a compound's gap is typically 0.6 to 1.1 eV too narrow, and can close."], "caution": "Some of these results are doubtful; see the notes after them.", "values": {"mean_surface_energy_J_per_m2": null, "ionisation_energy_eV": null, "electron_affinity_eV": null}, "structure": {"cell": {"a": 6.427, "b": 6.551, "c": 10.162, "beta": 128.79}, "sites": [["Ag", "2a", 0, 0.1533, 0], ["Ag", "2a", 0.2337, 0.3202, 0.7472], ["Zn", "2a", 0.7421, 0.3143, 0.2419], ["Si", "2a", 0.4978, 0.1838, 0.4949], ["S", "2a", 0.1528, 0.1996, 0.4813], ["S", "2a", 0.4096, 0.3156, 0.2731], ["S", "2a", 0.6123, 0.1267, 0.0072], ["S", "2a", 0.8165, 0.3403, 0.7187]], "relaxed_in": "r²SCAN", "starting_structure": "a calculated one from the Materials Project", "slab": {"atoms": 144, "thickness_A": 17.2, "surface_cell": {"a": 6.43, "b": 27.14, "gamma": 90.4}}}, "ground_state": {"method": "r²SCAN", "program": "dft", "energy_above_hull_meV_per_atom": 0, "magnetic_order": "none"}, "notes_on_the_results": {"notes": ["As cut, the slab has an electric field inside, from a polar cut or from charge that passes between its sides, and it wasn't relaxed. Another termination of this face needn't have one. Such a field tilts a slab's levels, and makes its energy depend on its thickness. So its figures are unreliable, and none is given as a value."], "on_the_method": {"known_error": "None applies, since it gives no value."}}, "run_times": {"this_property": ["The learned potential PET-OMat, screening and relaxations of candidate slabs, 4 runs (at most 128 atoms): from 53 s (1 face) to 9.4 min (16 faces) on 16 vCPUs (AMD EPYC), summing to 15 min.", "r²SCAN relaxation in a fixed cell, 4 runs (cell with vacuum): from 54 s (32 atoms, 9 k-points, 5 steps) to 19 min (128 atoms, 4 k-points, 8 steps) on 16 vCPUs (AMD EPYC), summing to 32 min.", "r²SCAN single point, 16 runs: from 19 s (32 atoms, 12 k-points, cell with vacuum) to 11 min (144 atoms, 4 k-points, cell with vacuum) on 16 vCPUs, summing to 51 min.", "r²SCAN single point, 6 runs: from 12 s (16 atoms, 48 k-points) to 30 s (32 atoms, 20 k-points) on 4 vCPUs (AMD EPYC), summing to 1.7 min.", "r²SCAN single point (144 atoms, 18 k-points, cell with vacuum): 16 min on 32 vCPUs (AMD EPYC).", "r²SCAN single point with band energies, 2 runs (cell with vacuum): 94 s (48 atoms, 12 k-points, bands at 20 k-points) and 32 min (128 atoms, 4 k-points, bands at 14 k-points) on 16 vCPUs (AMD EPYC).", "r²SCAN single point with band energies, 2 runs (16 atoms, bands at 1 k-point): 9 s (24 k-points) and 12 s (36 k-points) on 4 vCPUs (AMD EPYC).", "HSE06 single point with band energies (16 atoms, 36 k-points, bands at 1 k-point): 3.2 min on 16 vCPUs (Intel Xeon).", "HSE06 single point (32 atoms, 4 k-points, cell with vacuum): 4.7 min on 16 vCPUs (Intel Xeon).", "HSE06 single point (96 atoms, 2 k-points, cell with vacuum): 27 min on 32 vCPUs (Intel Xeon).", "Together these used 61 vCPU-hours.", "These runs were for 6 cuts of its faces together."]}}